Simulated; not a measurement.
{"formula": "Te", "space_group": "R-3m", "property": "plasma frequency and Fermi velocity", "method": {"name": "r²SCAN+rVV10", "program": "The DFT code and BoltzTraP2 26.3.1", "known_error": "In our tests on 28 metals, its plasma frequencies missed the measured ones by 13% in the median and were mostly too high, most of all in the magnets Fe and FeSn, at 1.7 and 2.6 times the measured."}, "notes": ["BoltzTraP2 interpolated the bands from 663 irreducible k-points. The sums over the Fermi surface are at 300 K, without spin–orbit coupling. The plasma frequency is Drude's, unscreened. All electrons are taken to have one mean free path λ, which isn't calculated. Correlations that make electrons heavier are left out."], "structure": {"cell": {"a": 4.53, "c": 5.378}, "sites": [["Te", "3a", 0, 0, 0]], "relaxed_in": "r²SCAN+rVV10", "starting_structure": "a calculated one from the Open Quantum Materials Database"}, "values": {"plasma_frequency_eV": 10.92, "rms_fermi_velocity_1e5_m_per_s": 16.4, "resistivity_times_mean_free_path_1e-16_ohm_m2": 6.79, "lowest_plasma_frequency_eV": 10.55, "highest_plasma_frequency_eV": 11.1, "resistivity_times_mean_free_path_along_best_axis_1e-16_ohm_m2": 6.58, "resistivity_times_mean_free_path_along_worst_axis_1e-16_ohm_m2": 7.24}, "ground_state": {"method": "r²SCAN+rVV10", "program": "dft", "energy_above_hull_meV_per_atom": 67, "magnetic_order": "none"}, "notes_on_the_results": {"notes": ["The plasma frequency is 11.10 eV in the ab plane and 10.55 along c, with a root mean square of 10.92. On their own k-mesh, these sums have 0.54 states per eV and atom at the Fermi level.", "The resistivity times λ is 6.58 × 10⁻¹⁶ Ω m² in the ab plane and 7.24 along c, with a harmonic mean of 6.79.", "The remaining notes are on the crystal's structure and ground state.", "The crystal lies 67 meV per atom above another structure of this formula, a measured one (COD 9008580) in space group P3_221, whose strongest bonds, judged by their lengths, form chains."]}, "run_times": {"this_property": ["r²SCAN+rVV10 single point with band energies, 3 runs (1 atom, 1,458 k-points): from 5 s (bands at 248 k-points) to 7 s (bands at 663 k-points) on 4 vCPUs (AMD EPYC), summing to 18 s.", "BoltzTraP2, band interpolation and Boltzmann transport, 2 runs (1 atom, 3 bands): 5 s (248 irreducible k-points) and 6 s (663 irreducible k-points) on 4 vCPUs (AMD EPYC).", "Together these used 1.9 vCPU-minutes."]}}